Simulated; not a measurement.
{"material": "amorphous SiO₂/largely crystalline HfO₂ with an oxide layer of 50% Hg and 50% La", "family": "dipole layers between amorphous silica and largely crystalline hafnia", "design": {"dopant": "La", "codopant": "Hg", "share": 50}, "added_cations_1e14_per_cm2": {"Hg": 3.63, "La": 3.63}, "method": "Learned potentials made this structure. NEP89 quenched the two films, and PET-MAD relaxed them, and then, with every mass set to 25 u, melted the middle of the stack at 5000 K, held it at 3200 K for 4.5 ps, cooled it to 1400 K in 9 ps and then to 100 K, and relaxed it. r²SCAN at 500 eV (PAW, Γ point, dipole correction) then relaxed it for up to 12 steps, towards 0.12 eV/Å. Atoms tagged 0 stayed where the potentials put them, and those tagged 2 moved as one body. The undoped stacks' and crystalline oxides' values were calculated beforehand in the DFT code, with the same PAW files. A threshold shift is the vacuum step of a blank, which is the same stack with a layer of HfO₂, less this stack's.", "check_against_measurements": "This method missed its check: for six elements, differences between mean shifts were 0.32 V off, where 0.25 was allowed and predicting no change gives 0.44. That supports a large change's direction, and not its size. The other quantities are unchecked. No measured shift was compared for Hg.", "limits": "There is no silicon channel, gate metal or fixed charge, and the layer was put at the interface by hand. The potentials have no explicit long-range electrostatics. PET-MAD's energies favour large dipoles more than r²SCAN's do, so it probably exaggerates differences between layers. The slab's free faces can set its gap. The melt's height is fixed by an assumed volume for each oxide, which the added thickness mostly repeats.", "note": "This is one small glass. Its step scatters from glass to glass by 0.6 to 1.2 V, depending on the layer, so only the mean of many is a prediction. A state's shares are as the DFT code divides it among the atoms, and another division would give other shares.", "zero_of_the_shifts": "The blank only adds HfO₂ to HfO₂, which should shift nothing, yet its vacuum step lies 0.26 ± 0.05 V from that of the stack with no layer, for an unknown cause. So the zero of these shifts is unsure by about that much, and those from the blank were mostly more negative than the measured ones.", "r2SCAN": {"vacuum_step_hafnia_less_silica_eV": 0.05, "slab_gap_eV": 2.357, "highest_filled_state_shares": {"Si": 0.0, "O": 0.95, "Hf": 0.05, "La": 0.0, "Hg": 0.0}, "lowest_empty_state_shares": {"Si": 0.03, "O": 0.52, "Hf": 0.02, "La": 0.04, "Hg": 0.38}, "threshold_shift_V": -1.423, "largest_force_left_eV_per_angstrom": 0.541, "dopants": {"Hg": {"effective_coordination_number": 2.25, "oxygen_bond_angstrom": 2.035, "share_of_its_oxygens_on_Si": 0.5, "share_of_its_oxygens_on_Hf": 0.5}, "La": {"effective_coordination_number": 5.24, "oxygen_bond_angstrom": 2.392, "share_of_its_oxygens_on_Si": 0.5, "share_of_its_oxygens_on_Hf": 0.61}}, "Si_O_Si_bridges": 42, "oxygens_on_one_Si": 13, "O_O_bonds": 0}, "structure_from_the_learned_potentials": {"cell_angstrom": [10.5, 10.5, 29.0], "elements": "Si Si Si O Si O Si O O O O Si Si Si Si O O Si O Si Si O O Si O Si O O Si O O Si O Si O Si Si O Si Si Si O O O O O O O O Si O O O O Si O O O O O O O O O O O O O O O O O O Hf Hf O O O O O O O O O Hf O O O O O O O O Hf O O O Hf O Hf O O Hf O Hf Hf Hf O O O Hf O O Hf Hf O O Hf O O Hf Hf O O O Hf Hf O O Hf Hf O Hf O O O O Hf Hf O O Hf O O O La Hg La La O O O La O O O O Hg O Hg O Hg", "tags": "101111000111011101011101101001101000010001110000010101001001000001010111211112112111222122212111221211221122222222112222112121111211212112121221111111111111111111", "positions_angstrom": [[3.087, 6.804, 11.301], [4.583, 10.281, 6.015], [5.662, 5.857, 10.88], [0.777, 0.901, 10.982], [6.927, 0.817, 15.471], [8.257, 4.062, 9.996], [7.96, 3.932, 8.401], [3.571, 0.845, 5.257], [2.392, 4.998, 7.519], [3.167, 2.566, 10.96], [5.955, 6.795, 9.596], [8.514, 5.37, 10.964], [2.43, 1.911, 5.774], [2.413, 1.097, 10.995], [4.724, 2.891, 10.423], [2.979, 0.477, 9.617], [4.439, 0.126, 7.618], [2.398, 4.862, 13.561], [9.932, 1.533, 7.274], [9.867, 4.917, 13.604], [9.914, 10.491, 10.72], [4.663, 6.716, 11.813], [4.771, 2.489, 8.796], [3.042, 9.345, 12.941], [4.94, 4.493, 10.483], [3.667, 1.329, 8.42], [3.074, 6.521, 9.702], [2.744, 3.464, 5.346], [8.448, 7.494, 6.572], [0.897, 4.364, 13.877], [1.97, 9.243, 14.157], [3.612, 7.319, 6.302], [2.328, 5.634, 12.131], [7.721, 10.218, 5.834], [0.664, 5.128, 5.654], [2.115, 6.365, 8.351], [6.062, 6.389, 8.041], [9.624, 6.418, 14.035], [2.249, 4.91, 5.895], [8.604, 1.15, 8.127], [9.87, 1.815, 5.67], [2.831, 5.944, 14.754], [10.248, 9.021, 10.063], [8.928, 6.748, 10.266], [9.361, 3.34, 5.332], [0.924, 1.578, 5.205], [7.606, 2.42, 7.942], [9.434, 7.773, 7.85], [8.337, 8.736, 5.532], [9.976, 7.58, 9.333], [4.711, 6.505, 7.181], [5.915, 2.192, 11.239], [7.852, 10.403, 7.446], [8.945, 10.49, 12.014], [9.651, 4.77, 6.076], [9.295, 4.494, 7.649], [0.7, 6.554, 9.117], [6.132, 10.405, 5.488], [3.072, 6.178, 5.246], [9.566, 4.725, 11.985], [4.128, 8.732, 5.716], [7.008, 7.414, 7.266], [8.808, 6.131, 5.742], [6.715, 4.896, 8.03], [2.352, 7.602, 7.312], [8.236, 1.647, 15.837], [8.712, 0.802, 5.09], [2.959, 0.343, 12.305], [2.51, 1.845, 7.401], [9.006, 0.904, 9.671], [7.064, 5.621, 11.686], [6.965, 9.688, 15.586], [8.575, 1.698, 23.836], [3.082, 6.958, 19.721], [8.244, 10.479, 19.738], [1.607, 6.923, 18.151], [4.332, 3.504, 18.229], [8.545, 3.449, 21.882], [10.093, 5.027, 16.556], [8.925, 3.73, 14.223], [0.891, 8.684, 23.91], [4.408, 8.682, 20.158], [7.13, 5.206, 20.09], [0.584, 1.832, 16.322], [4.7, 5.187, 22.366], [8.579, 8.691, 23.846], [8.542, 10.438, 21.89], [1.466, 3.455, 18.306], [5.82, 3.44, 22.07], [3.33, 1.691, 23.848], [8.548, 6.949, 21.88], [4.449, 1.736, 20.235], [0.575, 6.943, 22.08], [2.989, 3.451, 19.76], [6.848, 3.504, 18.185], [0.051, 8.578, 16.38], [3.331, 8.682, 23.836], [7.289, 6.94, 23.462], [1.941, 1.653, 20.028], [9.955, 5.195, 22.367], [6.956, 0.248, 18.14], [9.69, 8.689, 20.257], [7.284, 3.444, 23.462], [3.296, 6.92, 21.888], [8.222, 6.955, 19.785], [3.084, 10.406, 19.749], [9.955, 8.69, 22.379], [3.29, 10.444, 21.891], [3.291, 3.431, 21.882], [3.329, 5.178, 23.842], [9.956, 1.692, 22.374], [0.888, 1.693, 23.904], [0.886, 5.193, 23.9], [7.287, 10.442, 23.47], [5.669, 5.15, 18.642], [9.698, 1.697, 20.25], [0.568, 3.442, 22.084], [2.04, 10.438, 23.479], [6.14, 8.688, 23.894], [0.569, 10.44, 22.096], [8.23, 3.411, 19.778], [9.563, 3.078, 16.153], [6.134, 5.191, 23.891], [4.358, 6.709, 18.132], [8.576, 5.199, 23.833], [0.471, 5.246, 18.529], [5.661, 1.768, 18.558], [7.029, 6.614, 17.923], [5.602, 1.561, 16.175], [2.039, 6.934, 23.473], [0.416, 8.735, 18.57], [1.948, 5.236, 20.006], [4.699, 1.692, 22.372], [7.201, 8.675, 19.744], [6.137, 1.697, 23.895], [9.691, 5.094, 20.117], [9.667, 10.427, 18.328], [4.707, 8.686, 22.369], [0.497, 1.582, 18.613], [5.814, 10.441, 22.085], [1.912, 8.664, 19.969], [2.039, 3.438, 23.471], [5.821, 6.937, 22.071], [4.449, 5.184, 20.261], [2.578, 8.264, 11.774], [5.676, 8.787, 17.981], [1.406, 7.265, 15.594], [6.768, 9.042, 13.378], [7.903, 2.167, 12.275], [3.515, 3.712, 13.596], [9.428, 3.041, 18.143], [7.115, 1.748, 20.091], [8.682, 6.968, 16.154], [6.677, 7.101, 14.667], [6.735, 0.973, 13.812], [9.601, 7.012, 18.332], [4.547, 9.068, 13.416], [1.192, 0.188, 15.347], [1.657, 10.401, 18.174], [4.797, 6.548, 14.769], [4.32, 0.173, 18.199], [4.45, 2.667, 14.992]]}, "structure_after_r2SCAN": {"cell_angstrom": [10.5, 10.5, 29.0], "elements": "Si Si Si O Si O Si O O O O Si Si Si Si O O Si O Si Si O O Si O Si O O Si O O Si O Si O Si Si O Si Si Si O O O O O O O O Si O O O O Si O O O O O O O O O O O O O O O O O O Hf Hf O O O O O O O O O Hf O O O O O O O O Hf O O O Hf O Hf O O Hf O Hf Hf Hf O O O Hf O O Hf Hf O O Hf O O Hf Hf O O O Hf Hf O O Hf Hf O Hf O O O O Hf Hf O O Hf O O O La Hg La La O O O La O O O O Hg O Hg O Hg", "tags": "101111000111011101011101101001101000010001110000010101001001000001010111211112112111222122212111221211221122222222112222112121111211212112121221111111111111111111", "positions_angstrom": [[3.064, 6.75, 11.277], [4.583, 10.281, 6.015], [5.657, 5.83, 10.882], [0.794, 0.861, 10.992], [6.894, 0.506, 15.733], [8.234, 4.062, 9.981], [7.96, 3.932, 8.401], [3.571, 0.845, 5.257], [2.392, 4.998, 7.519], [3.168, 2.515, 10.95], [5.928, 6.775, 9.595], [8.498, 5.36, 10.928], [2.43, 1.911, 5.774], [2.422, 1.047, 10.988], [4.735, 2.848, 10.451], [2.979, 0.451, 9.594], [4.439, 0.126, 7.618], [2.327, 4.739, 13.492], [9.932, 1.533, 7.274], [9.846, 4.915, 13.504], [9.901, 10.504, 10.737], [4.643, 6.701, 11.802], [4.771, 2.489, 8.796], [2.855, 9.254, 12.916], [4.949, 4.454, 10.517], [3.667, 1.329, 8.42], [3.089, 6.46, 9.682], [2.744, 3.464, 5.346], [8.448, 7.494, 6.572], [0.823, 4.229, 13.78], [1.602, 9.2, 13.93], [3.612, 7.319, 6.302], [2.299, 5.591, 12.108], [7.721, 10.218, 5.834], [0.664, 5.128, 5.654], [2.115, 6.365, 8.351], [6.062, 6.389, 8.041], [9.668, 6.414, 13.982], [2.249, 4.91, 5.895], [8.604, 1.15, 8.127], [9.87, 1.815, 5.67], [2.7, 5.749, 14.765], [10.218, 9.014, 10.092], [8.884, 6.744, 10.212], [9.361, 3.34, 5.332], [0.924, 1.578, 5.205], [7.606, 2.42, 7.942], [9.434, 7.773, 7.85], [8.337, 8.736, 5.532], [9.964, 7.59, 9.343], [4.711, 6.505, 7.181], [5.884, 2.154, 11.316], [7.852, 10.403, 7.446], [8.958, 10.52, 12.045], [9.651, 4.77, 6.076], [9.295, 4.494, 7.649], [0.709, 6.582, 9.123], [6.132, 10.405, 5.488], [3.072, 6.178, 5.246], [9.632, 4.807, 11.893], [4.128, 8.732, 5.716], [7.008, 7.414, 7.266], [8.808, 6.131, 5.742], [6.715, 4.896, 8.03], [2.352, 7.602, 7.312], [8.142, 1.553, 15.387], [8.712, 0.802, 5.09], [2.994, 0.251, 12.274], [2.51, 1.845, 7.401], [9.027, 0.865, 9.642], [7.067, 5.645, 11.68], [7.034, 9.314, 15.586], [8.391, 1.652, 23.624], [2.925, 6.918, 19.524], [8.139, 10.441, 19.523], [1.471, 6.899, 17.962], [4.157, 3.45, 18.011], [8.36, 3.402, 21.669], [9.938, 4.961, 16.432], [8.801, 3.811, 14.114], [0.706, 8.638, 23.697], [4.248, 8.603, 19.939], [6.946, 5.159, 19.901], [0.452, 1.806, 16.172], [4.515, 5.14, 22.154], [8.394, 8.644, 23.633], [8.358, 10.391, 21.677], [1.264, 3.42, 18.148], [5.635, 3.393, 21.857], [3.145, 1.644, 23.636], [8.363, 6.902, 21.668], [4.268, 1.717, 20.012], [0.39, 6.896, 21.868], [2.808, 3.408, 19.569], [6.683, 3.485, 17.964], [-0.03, 8.54, 16.223], [3.146, 8.635, 23.624], [7.104, 6.893, 23.25], [1.774, 1.603, 19.84], [9.771, 5.148, 22.155], [6.913, 0.388, 17.531], [9.503, 8.677, 20.047], [7.099, 3.398, 23.25], [3.111, 6.873, 21.676], [8.038, 6.92, 19.573], [2.941, 10.36, 19.557], [9.771, 8.643, 22.166], [3.105, 10.397, 21.679], [3.106, 3.384, 21.67], [3.144, 5.131, 23.63], [9.771, 1.645, 22.162], [0.704, 1.646, 23.692], [0.701, 5.146, 23.688], [7.102, 10.395, 23.258], [5.511, 5.11, 18.444], [9.518, 1.642, 20.048], [0.383, 3.395, 21.871], [1.855, 10.391, 23.267], [5.955, 8.641, 23.681], [0.384, 10.393, 21.884], [8.044, 3.355, 19.572], [9.419, 3.029, 15.999], [5.95, 5.144, 23.679], [4.2, 6.652, 17.891], [8.391, 5.152, 23.62], [0.316, 5.241, 18.349], [5.446, 1.766, 18.302], [6.882, 6.571, 17.764], [5.471, 1.452, 16.061], [1.854, 6.887, 23.26], [0.286, 8.702, 18.379], [1.772, 5.206, 19.826], [4.514, 1.645, 22.159], [7.051, 8.713, 19.404], [5.952, 1.65, 23.683], [9.488, 5.034, 19.889], [9.528, 10.383, 18.104], [4.522, 8.639, 22.157], [0.353, 1.539, 18.425], [5.63, 10.394, 21.873], [1.748, 8.624, 19.794], [1.855, 3.391, 23.258], [5.636, 6.89, 21.859], [4.269, 5.14, 20.04], [2.516, 8.206, 11.688], [5.493, 8.667, 17.718], [1.328, 7.209, 15.434], [6.466, 8.807, 13.354], [7.708, 1.927, 12.78], [3.465, 3.621, 13.471], [9.196, 2.887, 17.938], [6.933, 1.621, 19.76], [8.548, 7.02, 15.982], [6.535, 6.808, 14.594], [6.422, 0.51, 13.931], [9.458, 6.986, 18.167], [4.232, 8.847, 13.628], [0.915, 0.133, 15.169], [1.534, 10.368, 17.981], [4.656, 6.309, 14.788], [4.241, 0.084, 18.041], [4.395, 2.473, 14.779]]}, "run_times": ["melt and quench of 2 cells with the learned potential PET-MAD, 64 runs (162 atoms): 2,483 to 5,645 s each on 4 vCPUs (AMD EPYC, Intel Xeon).", "r²SCAN relaxation, 117 runs (162 atoms): 129 to 1,489 s each on 16 vCPUs (AMD EPYC, Intel Xeon).", "HSE06 single point, 3 runs (162 atoms): 426 to 849 s each on 16 vCPUs (AMD EPYC, Intel Xeon)."]}